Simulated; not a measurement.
{"formula": "K3Ac3US8", "space_group": "R-3m", "property": "relaxed structure and formation energy", "method": {"name": "r²SCAN+rVV10", "program": "dft", "known_error": "On compounds of Pa to Cm in our tests, with or without rVV10, it missed over 50 measured formation enthalpies by 0.07 to 0.08 eV per atom and 147 volumes by 2.2% on average."}, "notes": ["A learned potential took the relaxation's first steps, and DFT finished it. No distortion of lower symmetry was looked for, except any that an order of spins or orbitals brings, so the crystal may be unstable against one.", "The values with spin–orbit coupling rest on a further run, with no atom moved and the spins started along c. All the others leave it out. With Pa to Cm we haven't tested the coupling's effect on the formation energy against measurement, and it can differ much between functionals and between programs.", "The hull is built from a list of measured and predicted phases of these elements, in the same method. Most of those were relaxed by a learned potential and then loosely by DFT, which in a few left the potential's cell as it was.", "In our tests the cohesive energies of Th to Cm missed by up to 1 eV per atom.", "A label such as S1 counts that element's sites, in the structure's order.", "The formation energy is relative to bcc K, fcc Ac, α-U and orthorhombic S₈.", "Our list of phases has no other structure of this formula, so none was compared.", "A partly filled 5f shell has several states in r²SCAN, and a calculation can end in one that is up to 0.1 eV per atom above the lowest, with another gap and another ranking of the magnetic orders.", "The moments on uranium are the spins alone, without the orbital moment, which opposes the spin and is usually as large or larger. The real moments on uranium, and their order, may be quite different, or they may vanish.", "Actinium and uranium have no stable isotopes, so this crystal is radioactive.", "Its gap is called direct or indirect in the zone of the magnetic cell, which is twice as large as the crystal's primitive cell and folds its bands. r²SCAN puts the filled 5f levels of uranium too high and the empty ones too low, so the real gap may be much wider than r²SCAN's.", "r²SCAN+rVV10 can choose the wrong magnetic order, or give one to a crystal that really has none."], "caution": "Some of these results are doubtful; see the notes after them.", "values": {"formation_energy_eV_per_atom": -2.093, "energy_above_hull_meV_per_atom": 54, "cohesive_energy_eV_per_atom": 5.09, "band_gap_eV": 0.96, "gap_is_direct": false, "least_direct_gap_eV": 1.01, "density_g_per_cm3": 4.5, "volume_Å3_per_atom": 31.81, "magnetic_order": "antiferromagnetic", "kind_of_order_is_decided_in_this_method": false, "net_moment_μB_per_formula_unit": 0.0, "formation_energy_with_spin_orbit_eV_per_atom": -2.092, "band_gap_with_spin_orbit_eV": 0.86, "dimensions_of_bonding": 3, "is_polar": false, "nearest_neighbours_Å": {"U–S": 2.75, "Ac–S": 2.98, "K–S": 3.24}, "neighbours": {"K": "6 S (2 at 3.24 and 4 at 3.25 Å) [KS₆ octahedron, angles 76 to 104°]", "Ac": "6 S (2 at 2.98 and 4 at 3.00 Å) [AcS₆ octahedron, angles 77 to 103°]", "U": "6 S at 2.75 Å [US₆ octahedron, angles 86 to 94°]", "S1": "3 Ac at 2.98 Å and 3 K at 3.24 Å", "S2": "1 U at 2.75 Å, 2 Ac at 3.00 Å and 2 K at 3.25 Å"}, "lowest_mixture_of_other_formulas": [{"formula": "KAc5S8", "space_group": "I-4", "share_of_atoms": 0.467, "formation_energy_eV_per_atom": -2.478, "structure_is_from": "OQMD"}, {"formula": "K2US3", "space_group": "C2/m", "share_of_atoms": 0.4, "formation_energy_eV_per_atom": -1.746, "structure_is_by_analogy": true}, {"formula": "KAcS2", "space_group": "R-3m", "share_of_atoms": 0.133, "formation_energy_eV_per_atom": -2.193, "structure_is_by_analogy": true}], "energy_above_that_mixture_meV_per_atom": 54}, "structure": {"cell": {"a": 8.691, "c": 21.882}, "sites": [["K", "9d", 0.5, 0, 0.5], ["Ac", "9e", 0.5, 0, 0], ["U", "3a", 0, 0, 0], ["S", "6c", 0, 0, 0.2602], ["S", "18h", 0.1538, 0.8462, 0.0675]], "relaxed_in": "r²SCAN+rVV10", "before_relaxation": {"source": "a calculated one from the Alexandria database", "space_group": "R-3m", "cell": {"a": 8.712, "c": 22.395}, "sites": [["K", "9d", 0.5, 0, 0.5], ["Ac", "9e", 0.5, 0, 0], ["U", "3a", 0, 0, 0], ["S", "6c", 0, 0, 0.2616], ["S", "18h", 0.1533, 0.8467, 0.0656]]}}, "notes_on_the_results": {"notes": ["Its opposed spins lie so far apart that its lead over parallel ones probably comes from another filling of the orbitals, and not from their coupling, so the kind of order isn't decided.", "Through its 6 S, Ac shares edges with 4 Ac and 2 U. Through its 6 S, U shares edges with 6 Ac. That count leaves out K."]}, "run_times": {"relaxation_and_ground_state": ["The learned potential PET-OMat, first guess at the structure, which DFT may not use (15 atoms): 12 s on 4 vCPUs (AMD EPYC).", "r²SCAN+rVV10 single point, 2 runs (15 atoms): 46 s (100 k-points, light settings) and 1.8 min (25 k-points, spin-polarised) on 4 vCPUs (Intel Xeon).", "r²SCAN+rVV10 single point, 17 runs (spin-polarised): from 18 s (15 atoms, 50 k-points, light settings) to 16 min (30 atoms, 24 k-points, light settings) on 16 vCPUs, summing to 65 min.", "r²SCAN+rVV10 single point, 2 runs (30 atoms, spin-polarised): 14 min (64 k-points, light settings) and 26 min (60 k-points) on 32 vCPUs (Intel Xeon).", "r²SCAN+rVV10 relaxation, 3 runs (spin-polarised): from 2.9 min (15 atoms, 108 k-points, 6 steps) to 9.3 min (30 atoms, 24 k-points, 5 steps) on 16 vCPUs, summing to 16 min.", "r²SCAN+rVV10 relaxation (30 atoms, 24 k-points, spin-polarised, 9 steps): 41 min on 32 vCPUs (Intel Xeon).", "r²SCAN+rVV10 relaxation, with its SCF unconverged (30 atoms, 24 k-points, spin-polarised): 12 min on 16 vCPUs (Intel Xeon).", "r²SCAN+rVV10 single point, with its SCF unconverged (30 atoms, 60 k-points, spin-polarised): 24 min on 16 vCPUs (Intel Xeon).", "r²SCAN+rVV10 single point with band energies, with its SCF unconverged, 2 runs (30 atoms, 60 k-points, spin-polarised): 9.1 min (bands at 89 k-points) and 26 min (bands at 59 k-points) on 16 vCPUs.", "r²SCAN+rVV10 single point with band energies, 2 runs (30 atoms, 60 k-points, spin-polarised): 29 min (bands at 59 k-points) and 32 min (bands at 89 k-points) on 32 vCPUs (Intel Xeon).", "r²SCAN+rVV10 single point with band energies (30 atoms, 18 k-points, bands at 12 k-points, spin-polarised): 17 min on 16 vCPUs (Intel Xeon).", "r²SCAN+rVV10+SOC single point with band energies (30 atoms, 18 k-points, bands at 12 k-points): 56 min on 16 vCPUs (Intel Xeon).", "Together these used 136 vCPU-hours."]}}